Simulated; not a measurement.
{"formula": "CuFe2(PO4)3", "space_group": "R-3c", "property": "magnetic ground state among collinear orders", "method": {"name": "r²SCAN+U (U = 2.5 eV on Fe)", "program": "dft", "known_error": "On oxides and halides with a U in our tests, it told rightly whether a magnet has a net moment or is an antiferromagnet in 158 of 184, missed measured ordered moments by 0.3 μB on average, and gave an order to 10 of 11 that really have none. Its competing phases and elements may have used any of our builds. Put on one zero, their energies agreed within 0.13 meV per atom in nine of ten, but about one magnetic run in fifty ended in another state."}, "notes": ["The moments are spins alone, and a site's is that within a sphere whose radius is about 0.4 of its atom's shortest bond.", "A label such as O1 counts that element's sites, in the structure's order.", "r²SCAN binds monovalent Cu in oxides too weakly against divalent Cu and the metal, by about 0.1 eV for each Cu atom in our test against measurement. So it makes Cu₂O unstable against CuO and Cu, though the real one is stable."], "caution": "Some of these results are doubtful; see the notes after them.", "structure": {"cell": {"a": 8.536, "c": 20.286}, "sites": [["Cu", "6b", 0, 0, 0], ["Fe", "12c", 0, 0, 0.1449], ["P", "18e", 0.2974, 0, 0.25], ["O", "36f", 0.0115, 0.2041, 0.3116], ["O", "36f", 0.013, 0.1778, 0.9266]], "relaxed_in": "r²SCAN+U (U = 2.5 eV on Fe)", "starting_structure": "a calculated one from the Materials Project"}, "values": {"magnetic_order": "antiferromagnetic", "kind_of_order_is_decided_in_this_method": true, "net_moment_μB_per_formula_unit": 0.0, "site_moments_μB": {"Cu": [0.93, -0.93], "Fe": [3.95, -3.95], "O1": [0.06, -0.06], "O2": [0.04, -0.04]}, "list_of_orders": [{"order": "the ground state's order (spins opposed in all of the Cu–Fe pairs at 2.93 Å, all of the Fe–Fe pairs at 4.23 Å and none of the Cu–Fe pairs at 4.96 Å)", "energy_meV_per_magnetic_atom": -75}, {"order": "Cu opposed to Fe (spins opposed in all of the Cu–Fe pairs at 2.93 Å, none of the Fe–Fe pairs at 4.23 Å and all of the Cu–Fe pairs at 4.96 Å)", "energy_meV_per_magnetic_atom": -73}, {"order": "spins opposed in 3/4 of the Cu–Fe pairs at 2.93 Å, half of the Fe–Fe pairs at 4.23 Å and 3/4 of the Cu–Fe pairs at 4.96 Å", "energy_meV_per_magnetic_atom": -62}, {"order": "parallel spins", "energy_meV_per_magnetic_atom": 0}]}, "ground_state": {"method": "r²SCAN+U", "program": "dft", "energy_above_hull_meV_per_atom": 68}, "notes_on_the_results": {"notes": ["By their coarse meshes of k-points, the list's energies can be several meV off.", "Spins are opposed in all of the Cu–Fe pairs at 2.94 Å. The spins form alternating (101) layers, 1.0 to 1.5 Å apart.", "This is the lowest state found from 21 collinear starts. The list's distances and energies, per Cu or Fe atom, are from rougher runs with fewer k-points, on the structure relaxed from parallel spins. With the two compared states relaxed and with the full k-points, this state lies 82 meV per Cu or Fe atom below parallel spins. The list leaves out further states, from −59 up. In the list, the state at 0 is a metal.", "The electrons with a U may settle in several states, and this is the lowest that a search found in this cell.", "The crystal has moments on Cu, which has no U, and in our tests on such compounds the gap in r²SCAN+U was typically a third of HSE06's."]}}